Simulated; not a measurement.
{"formula": "CsTl2MgF5", "space_group": "Immm", "property": "orbital make-up of the electronic states", "method": {"name": "r²SCAN, with Löwdin's projections of the states", "program": "our DFT code", "known_error": "In our tests on 61 crystals, our DFT code and VASP agreed within 0.05 eV on a centre and 1 point on a share nine times in ten, but another choice of orbitals often changes a share by 10 to 60% of itself, and typically moves a centre by 0.1 eV, or by 0.3 for an early metal's d and 0.7 for a metal's p."}, "notes": ["Our DFT code projects the states on free atoms' orbitals, made orthogonal by Löwdin's method, and our own script averages over energy, so counts and shares are approximate.", "A shell's centre is the mean energy of the middle 80% of its filled states, over all its element's atoms, and its marks are the means around their 10% and 90% points. Its count includes its share of the bonds, so a formally empty shell has one too.", "What a shell has below the lowest energy that is counted, as in the 2s bands of N, O and F, is left out, so its count can be short.", "Energies are from the valence-band top, and states are counted down to −12 eV, or −17 for Cs 5p and Tl 6s. A shell may have gaps between its marks, so its centre is a mean and needn't be a level. Weight in a distant band can pull a mark far out, and the centre too.", "The shares of the highest filled and the lowest empty state are means over any states that are degenerate with them. Those within 0.3 eV can differ, since a flatter band nearby can outweigh that state.", "The rest of the states lies in shells that aren't named, such as most elements' outer s, or in no orbital, as between the atoms. Most metals' empty p shells aren't projected on, so their neighbours' counts and shares take in part of that weight.", "The empty d shell of Cs isn't projected on, so the other atoms' shares take in part of that weight.", "These states are calculated without spin–orbit coupling, which would split Cs 5p and Tl 6p.", "The remaining notes are on the crystal's structure and ground state.", "Without spin–orbit coupling, the gap in r²SCAN of a halide of Tl or Pb is typically about 10% too narrow.", "With spin–orbit coupling a gap in r²SCAN is usually too narrow, so it needn't be nearer the real one than the gap without."], "values": {"filled_shells": {"Cs 5p": {"electrons_per_atom": 5.9, "centre_eV": -5.78, "lower_mark_eV": -6.1, "upper_mark_eV": -4.5}, "Tl 6s": {"electrons_per_atom": 1.8, "centre_eV": -2.15, "lower_mark_eV": -4.4, "upper_mark_eV": -0.1}, "Tl 6p": {"electrons_per_atom": 0.5, "centre_eV": -2.62, "lower_mark_eV": -4.9, "upper_mark_eV": -0.8}, "F 2p": {"electrons_per_atom": 5.7, "centre_eV": -2.15, "lower_mark_eV": -3.8, "upper_mark_eV": -1.1}}, "shares_within_0.3_eV_of_the_valence_band_top_percent": {"F 2p": 49, "Tl 6s": 46, "Tl 6p": 3, "the rest": 1}, "shares_within_0.3_eV_of_the_conduction_band_bottom_percent": {"Tl 6p": 78, "F 2p": 11, "Tl 6s": 1, "the rest": 10}, "shares_of_the_highest_filled_state_percent": {"Tl 6s": 55, "F 2p": 41, "Tl 6p": 3, "the rest": 1}, "shares_of_the_lowest_empty_state_percent": {"Tl 6p": 78, "F 2p": 11, "the rest": 11}}, "structure": {"cell": {"a": 3.974, "b": 6.559, "c": 13.038}, "sites": [["Cs", "2a", 0, 0, 0], ["Tl", "4j", 0.5, 0, 0.2901], ["Mg", "2c", 0.5, 0.5, 0], ["F", "2d", 0.5, 0, 0.5], ["F", "8l", 0, 0.2091, 0.3888]], "relaxed_in": "r²SCAN", "starting_structure": "a calculated one from the Alexandria database"}, "ground_state": {"method": "r²SCAN", "program": "our DFT code", "energy_above_hull_meV_per_atom": 6, "magnetic_order": "none"}, "notes_on_the_results": {"notes": ["The highest energy at which Cs 5p holds most of the states is −5.22 eV, and the next band begins 0.75 eV above that."]}, "run_times": {"this_property": ["Our DFT code, r²SCAN single point with density of states (9 atoms, 7×7×7 k-mesh, 15×15×15 k-mesh for the density of states): 24 s on 16 vCPUs (Intel Xeon)."]}}